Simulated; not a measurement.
{"formula": "BaLa2Mg2In2", "space_group": "R-3m", "property": "orbital make-up of the electronic states", "method": {"name": "r²SCAN, with Löwdin's projections of the states", "program": "our DFT code", "known_error": "In our tests on 61 crystals, our DFT code and VASP agreed within 0.05 eV on a centre and 1 point on a share nine times in ten, but another choice of orbitals often changes a share by 10 to 60% of itself, and typically moves a centre by 0.1 eV, or by 0.3 for an early metal's d and 0.7 for a metal's p."}, "notes": ["Our DFT code projects the states on free atoms' orbitals, made orthogonal by Löwdin's method, and our own script averages over energy, so counts and shares are approximate.", "A shell's centre is the mean energy of the middle 80% of its filled states, over all its element's atoms, and its marks are the means around their 10% and 90% points. Its count includes its share of the bonds, so a formally empty shell has one too.", "Energies are from the Fermi level, and states are counted down to −12 eV, or −17 for Ba 5p, La 5d, In 5s and In 5p. A shell may have gaps between its marks, so its centre is a mean and needn't be a level. Weight in a distant band can pull a mark far out, and the centre too.", "Densities of states are of both spins, and are converged to about 5%, except beside narrow peaks and in dips. Those at the Fermi level are averaged over about 0.1 eV, so beside a steep edge they take in its tail.", "The rest of the states lies in shells that aren't named, such as most elements' outer s, or in no orbital, as between the atoms. Most metals' empty p shells aren't projected on, so their neighbours' counts and shares take in part of that weight.", "The empty d shell of Ba is projected on for the shares, and not for the counts.", "The d shells of Ba and La are wide enough to take in part of the neighbours' states, so their weight in the filled states and at the Fermi level can be too high.", "The f shell of La is empty in the free atom, so its count is mixed in from other states, and its weight in the filled states and at the Fermi level depends much on the projection.", "These states are calculated without spin–orbit coupling, which would split Ba 5p and In 5p."], "values": {"filled_shells": {"Ba 5p": {"electrons_per_atom": 6.0, "centre_eV": -14.38, "lower_mark_eV": -14.6, "upper_mark_eV": -14.3}, "La 5d": {"electrons_per_atom": 2.4, "centre_eV": -1.62, "lower_mark_eV": -4.4, "upper_mark_eV": -0.5}, "La 4f": {"electrons_per_atom": 0.1, "centre_eV": -0.98, "lower_mark_eV": -2.5, "upper_mark_eV": -0.4}, "In 5s": {"electrons_per_atom": 1.4, "centre_eV": -5.7, "lower_mark_eV": -6.3, "upper_mark_eV": -3.4}, "In 5p": {"electrons_per_atom": 3.1, "centre_eV": -1.57, "lower_mark_eV": -3.3, "upper_mark_eV": -0.6}}, "states_at_the_fermi_level_per_eV_per_atom": 0.4, "mean_states_per_eV_per_atom_in_ranges_from_the_fermi_level": {"−1.5 to 0 eV": 0.72, "−0.3 to 0 eV": 0.22, "0 to 0.3 eV": 0.94, "0 to 1.5 eV": 1.3}, "shares_at_the_fermi_level_percent": {"La 5d": 67, "In 5p": 11, "Ba 5d": 11, "La 4f": 3, "In 5s": 1, "the rest": 8}, "states_at_the_fermi_level_per_eV_per_atom_of_its_element": {"Ba 5d": 0.3, "La 5d": 0.92, "La 4f": 0.047, "In 5s": 0.01, "In 5p": 0.15}}, "structure": {"cell": {"a": 5.1, "c": 30.791}, "sites": [["Ba", "3a", 0, 0, 0], ["La", "6c", 0, 0, 0.136], ["Mg", "6c", 0, 0, 0.4201], ["In", "6c", 0, 0, 0.2521]], "relaxed_in": "r²SCAN", "starting_structure": "a calculated one from the Alexandria database"}, "ground_state": {"method": "r²SCAN", "program": "our DFT code", "energy_above_hull_meV_per_atom": 78, "magnetic_order": "none"}, "notes_on_the_results": {"notes": ["Within 1.5 eV of the Fermi level the density of states, per eV and atom and averaged over about 0.1 eV, is highest (3.36) at the upper end of that range. Within 1.5 eV of the Fermi level it is lowest (0.20) at −0.25 eV."]}, "run_times": {"this_property": ["Our DFT code, r²SCAN single point with density of states, 2 runs (7 atoms, 8×8×8 k-mesh, 15×15×15 k-mesh for the density of states): 40 to 50 s each on 16 vCPUs (Intel Xeon).", "Of these, the runs added for the analysis of the shells (methods run: r²SCAN) used 13 vCPU-minutes.", "Of these, the runs added for the analysis of the Fermi level (methods run: r²SCAN) used 11 vCPU-minutes.", "A calculation may also rest on runs that weren't added for it."]}}